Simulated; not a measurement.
{"material": "amorphous Y₀.₆Hf₀.₄O₁.₇ on GaN", "family": "amorphous insulators on GaN and silicon carbide", "design": {"channel": "GaN", "host": "Y", "guest": "Hf", "share": 0.4, "nitrogen": 0}, "what": "one cell of amorphous Y₀.₆Hf₀.₄O₁.₇", "formula": "Hf15Y22O63", "method": "Quenched from the melt with the learned potential PET-MAD, which also gave the vibrations, and relaxed with its cell in r²SCAN (our DFT code). The gap with vibrations is from one snapshot, so its difference from the gap at rest is noisy. A gap is at Γ. It passes over one filled level for every 20 anions, and up to as many empty ones that are spread over fewer than ten atoms. The optical permittivity is from r²SCAN in VASP.", "check_against_measurements": {"summary": "Barriers for holes were compared with 18 photoemission values from three groups, mostly of simple oxides on GaN. A change of insulator within one group's values was 0.63 eV off, against 1.03 eV for predicting no change, but among the metal oxides alone it was hardly better than predicting no change. Barriers for electrons failed the same check (1.6 eV off, no better than no change), and oxynitrides, the interface's own dipole and the other properties are unchecked.", "properties": {"barrier for holes": {"bar": "missed, with an error in a change of 0.63 eV, where 0.5 was allowed and predicting no change gives 1.03", "least_change_taken_as_resolved": "0.65 eV"}}, "failed": {"barrier for electrons": "an error in a change of 1.63 eV, against a bar of 0.50 and 1.60 for predicting no change"}}, "known_limit": "Against 12 measured cases on GaN and SiC, ten of this method's conduction edges were within about 0.8 eV, as often high as low. MgO's was about 3 eV too low, and that of an oxide of Al and Ti 1.5 eV too high. So a change in the barrier for electrons between insulators was no better than predicting none.", "caveats": ["By our own rule, a cell is partly crystallised if its cations' strongest Bragg peak is over half a perfect crystal's. Glassy ones have 0.15 to 0.4 of it, and some lie between.", "The hybrid's gaps of these glasses can miss those of real films by about 2 eV either way. Silica's is 9.9 eV against a measured 8.9 (Afanas'ev and Stesmans, 2000), and MgO's barriers on GaN are 2.3 eV for holes and 0.1 for electrons, against a measured 1.2 and 2.8 (Supardan and colleagues, 2019)."], "quench_ps": 13.8, "partly_crystallised": false, "density_g_cm3": 6.751, "optical_permittivity_zz": 3.953, "gap_ev": {"r2scan": 4.598, "hse06": 5.602, "dielectric_dependent_pbe0": 6.367, "dielectric_dependent_pbe0_with_vibrations": 6.213}, "cations": {"Hf": {"anions_around": 6.267, "median_bond_angstrom": 2.099}, "Y": {"anions_around": 6.545, "median_bond_angstrom": 2.298}}, "largest_force_left_ev_angstrom": 0.05, "structure_from_learned_potential": {"lattice_angstrom": [[11.135, 0.0, 0.0], [0.0, 11.135, 0.0], [0.0, 0.0, 11.135]], "sites_fractional": [["Hf", 0.2209, 0.1946, 0.5264], ["Hf", 0.4073, 0.9972, 0.4212], ["Hf", 0.968, 0.9825, 0.7496], ["Y", 0.1045, 0.8696, 0.5119], ["Y", 0.8299, 0.7006, 0.3987], ["O", 0.367, 0.1765, 0.3978], ["O", 0.6834, 0.3789, 0.8902], ["Hf", 0.5411, 0.7878, 0.5427], ["O", 0.3949, 0.4382, 0.3455], ["O", 0.1597, 0.3569, 0.6092], ["O", 0.332, 0.3531, 0.9342], ["O", 0.8957, 0.5141, 0.3643], ["O", 0.5066, 0.5647, 0.8519], ["Hf", 0.8829, 0.3988, 0.2277], ["O", 0.3365, 0.9707, 0.254], ["O", 0.0526, 0.4219, 0.1827], ["O", 0.1031, 0.971, 0.3454], ["O", 0.3803, 0.2337, 0.6212], ["Y", 0.6739, 0.5616, 0.9734], ["O", 0.213, 0.7887, 0.181], ["Y", 0.735, 0.0108, 0.5363], ["O", 0.5206, 0.4605, 0.0715], ["Hf", 0.6398, 0.2889, 0.047], ["O", 0.5289, 0.9717, 0.564], ["Y", 0.3417, 0.6038, 0.468], ["O", 0.8421, 0.6302, 0.9021], ["Y", 0.9942, 0.131, 0.3588], ["Y", 0.4921, 0.316, 0.485], ["O", 0.05, 0.1304, 0.1603], ["O", 0.7968, 0.5989, 0.5706], ["O", 0.8648, 0.2799, 0.3655], ["O", 0.0563, 0.3469, 0.8977], ["O", 0.6435, 0.7655, 0.9544], ["O", 0.0167, 0.727, 0.4021], ["O", 0.5143, 0.161, 0.0104], ["Y", 0.7911, 0.4016, 0.5109], ["Y", 0.6132, 0.0021, 0.9403], ["O", 0.5541, 0.2521, 0.211], ["O", 0.1761, 0.5243, 0.382], ["O", 0.0564, 0.1131, 0.5665], ["Y", 0.1894, 0.2128, 0.98], ["O", 0.6839, 0.8358, 0.4355], ["O", 0.7429, 0.4717, 0.1377], ["O", 0.7404, 0.163, 0.9347], ["O", 0.7992, 0.7416, 0.1997], ["Hf", 0.3613, 0.5177, 0.9909], ["Hf", 0.1487, 0.9664, 0.1694], ["Y", 0.6592, 0.884, 0.2296], ["O", 0.1192, 0.8914, 0.7202], ["O", 0.7608, 0.9496, 0.0733], ["Y", 0.8979, 0.0878, 0.0414], ["O", 0.3944, 0.8101, 0.4372], ["O", 0.8974, 0.8854, 0.5989], ["Hf", 0.2311, 0.383, 0.2655], ["O", 0.9254, 0.3939, 0.6445], ["O", 0.5075, 0.9427, 0.1014], ["O", 0.6612, 0.1877, 0.4947], ["O", 0.55, 0.6179, 0.4722], ["O", 0.0054, 0.6616, 0.0603], ["Y", 0.5749, 0.5445, 0.6652], ["Y", 0.029, 0.5356, 0.9077], ["Y", 0.5569, 0.5142, 0.2588], ["O", 0.5749, 0.124, 0.7644], ["O", 0.455, 0.9238, 0.8421], ["O", 0.8771, 0.8749, 0.8563], ["O", 0.2282, 0.1812, 0.7827], ["Hf", 0.8719, 0.7856, 0.0338], ["Y", 0.8453, 0.7177, 0.7225], ["Y", 0.3014, 0.3743, 0.7436], ["Y", 0.0232, 0.254, 0.7276], ["O", 0.2309, 0.555, 0.8559], ["O", 0.8361, 0.1254, 0.6946], ["O", 0.6435, 0.3665, 0.644], ["O", 0.5582, 0.0464, 0.3099], ["O", 0.0095, 0.1022, 0.8773], ["O", 0.6514, 0.3867, 0.3697], ["O", 0.6389, 0.7437, 0.7015], ["O", 0.7893, 0.2379, 0.152], ["O", 0.0279, 0.6299, 0.7297], ["Y", 0.0513, 0.5323, 0.546], ["Hf", 0.5033, 0.7542, 0.8435], ["Hf", 0.4221, 0.1189, 0.165], ["Y", 0.2155, 0.7214, 0.7495], ["O", 0.5125, 0.7153, 0.2169], ["O", 0.1907, 0.6854, 0.5653], ["O", 0.4118, 0.7234, 0.6776], ["O", 0.2688, 0.0392, 0.0516], ["O", 0.0001, 0.907, 0.0803], ["O", 0.3755, 0.7206, 0.979], ["Hf", 0.7034, 0.2363, 0.7649], ["Hf", 0.6929, 0.1926, 0.3183], ["O", 0.8044, 0.0438, 0.3488], ["Hf", 0.3884, 0.8109, 0.1369], ["O", 0.2791, 0.0138, 0.5524], ["Y", 0.0976, 0.6369, 0.2301], ["Y", 0.3859, 0.0635, 0.7246], ["O", 0.4067, 0.4709, 0.6025], ["O", 0.1437, 0.2645, 0.3778], ["O", 0.2653, 0.5279, 0.1415], ["O", 0.2964, 0.2526, 0.1583]]}, "structure_after_r2scan": {"lattice_angstrom": [[11.139, 0.126, 0.073], [0.126, 11.178, 0.03], [0.073, 0.03, 11.146]], "sites_fractional": [["Hf", 0.2168, 0.1953, 0.5203], ["Hf", 0.412, 0.995, 0.4217], ["Hf", 0.9599, 0.9728, 0.751], ["Y", 0.1074, 0.8767, 0.5131], ["Y", 0.8413, 0.7093, 0.3972], ["O", 0.3714, 0.1749, 0.3955], ["O", 0.6724, 0.3844, 0.8865], ["Hf", 0.5461, 0.7813, 0.5457], ["O", 0.3959, 0.4388, 0.3438], ["O", 0.1296, 0.354, 0.6076], ["O", 0.334, 0.3548, 0.9322], ["O", 0.8856, 0.5224, 0.3477], ["O", 0.5032, 0.5727, 0.8669], ["Hf", 0.8847, 0.3986, 0.2249], ["O", 0.3411, 0.9695, 0.2569], ["O", 0.0539, 0.4227, 0.1744], ["O", 0.1049, 0.9742, 0.3438], ["O", 0.3634, 0.2442, 0.617], ["Y", 0.6753, 0.5636, 0.9747], ["O", 0.2171, 0.7903, 0.1829], ["Y", 0.7329, 0.0095, 0.5401], ["O", 0.5215, 0.458, 0.0743], ["Hf", 0.6406, 0.2914, 0.0472], ["O", 0.53, 0.9657, 0.5671], ["Y", 0.3423, 0.6083, 0.4596], ["O", 0.8474, 0.6226, 0.907], ["Y", 0.9938, 0.1338, 0.3566], ["Y", 0.4882, 0.3179, 0.4869], ["O", 0.0517, 0.1323, 0.1561], ["O", 0.8523, 0.5925, 0.5654], ["O", 0.8659, 0.2867, 0.37], ["O", 0.0752, 0.3487, 0.8787], ["O", 0.6478, 0.7673, 0.9542], ["O", 0.0277, 0.7288, 0.3985], ["O", 0.5172, 0.1654, 0.0138], ["Y", 0.7862, 0.4109, 0.5122], ["Y", 0.6171, 0.0123, 0.9354], ["O", 0.557, 0.252, 0.2138], ["O", 0.1768, 0.5263, 0.3786], ["O", 0.0546, 0.1122, 0.5604], ["Y", 0.1945, 0.2087, 0.9818], ["O", 0.6853, 0.8306, 0.4356], ["O", 0.7428, 0.4669, 0.1338], ["O", 0.7442, 0.1725, 0.9319], ["O", 0.8041, 0.7439, 0.1988], ["Hf", 0.3638, 0.5158, 0.9887], ["Hf", 0.1489, 0.9662, 0.1686], ["Y", 0.6583, 0.8826, 0.2259], ["O", 0.1186, 0.8896, 0.7187], ["O", 0.7615, 0.9528, 0.0715], ["Y", 0.8974, 0.0891, 0.0424], ["O", 0.4023, 0.8074, 0.4385], ["O", 0.9003, 0.8734, 0.5984], ["Hf", 0.2342, 0.3848, 0.2619], ["O", 0.8535, 0.3374, 0.6811], ["O", 0.5105, 0.9453, 0.0997], ["O", 0.6545, 0.1847, 0.4957], ["O", 0.5509, 0.6078, 0.4825], ["O", 0.0154, 0.6692, 0.0555], ["Y", 0.5404, 0.5384, 0.6792], ["Y", 0.0351, 0.5343, 0.9137], ["Y", 0.5605, 0.5115, 0.258], ["O", 0.5758, 0.1342, 0.7598], ["O", 0.4657, 0.9321, 0.8402], ["O", 0.8765, 0.8637, 0.858], ["O", 0.2326, 0.1742, 0.7894], ["Hf", 0.8761, 0.787, 0.0341], ["Y", 0.8483, 0.708, 0.7262], ["Y", 0.2697, 0.3727, 0.748], ["Y", 0.0126, 0.2407, 0.7277], ["O", 0.2329, 0.5582, 0.8607], ["O", 0.8261, 0.0969, 0.6983], ["O", 0.6231, 0.3726, 0.6344], ["O", 0.5628, 0.0443, 0.3106], ["O", 0.0051, 0.0968, 0.874], ["O", 0.6519, 0.3843, 0.3727], ["O", 0.6436, 0.7216, 0.7004], ["O", 0.7922, 0.2376, 0.1542], ["O", 0.0357, 0.6233, 0.734], ["Y", 0.0578, 0.5542, 0.5395], ["Hf", 0.506, 0.7618, 0.8484], ["Hf", 0.4278, 0.1195, 0.1699], ["Y", 0.2181, 0.7228, 0.7518], ["O", 0.514, 0.7134, 0.2131], ["O", 0.1944, 0.6935, 0.5638], ["O", 0.4148, 0.7288, 0.6853], ["O", 0.2723, 0.0361, 0.0546], ["O", 0.0008, 0.9091, 0.0817], ["O", 0.3728, 0.733, 0.9762], ["Hf", 0.7078, 0.2498, 0.7598], ["Hf", 0.6949, 0.1943, 0.322], ["O", 0.8095, 0.0473, 0.354], ["Hf", 0.391, 0.8159, 0.135], ["O", 0.2805, 0.0172, 0.5493], ["Y", 0.1023, 0.6399, 0.2248], ["Y", 0.3946, 0.0707, 0.7205], ["O", 0.3751, 0.4806, 0.608], ["O", 0.1452, 0.2662, 0.3715], ["O", 0.2657, 0.529, 0.1405], ["O", 0.3, 0.253, 0.1568]]}, "run_times": ["r²SCAN and HSE06 on the channel's crystal in our DFT code (4 atoms): 11 s on 16 vCPUs (Intel Xeon).", "melt, quench and vibrations of the glass with PET-MAD, 6 runs (100 atoms): 817 to 2,435 s each on 4 vCPUs (AMD EPYC, Intel Xeon).", "r²SCAN relaxation of the glass in our DFT code, 6 runs (100 atoms): 162 to 617 s each on 16 vCPUs (AMD EPYC, Intel Xeon).", "levels of the glass in our DFT code, once with HSE06 and twice with dielectric-dependent PBE0, 6 runs (100 atoms): 438 to 1,400 s each on 16 vCPUs (AMD EPYC, Intel Xeon).", "melt and quench of the insulator on the channel with PET-MAD, 10 runs (285 atoms): 632 to 1,278 s each on 16 vCPUs (AMD EPYC, Intel Xeon).", "r²SCAN relaxation of the stack in our DFT code, 10 runs (375 atoms): 491 to 1,582 s each on 16 vCPUs (AMD EPYC, Intel Xeon)."]}